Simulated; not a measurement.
{"formula": "CaFe2AsP", "space_group": "I4mm", "property": "magnetocrystalline anisotropy and orbital moments", "method": {"name": "r²SCAN with spin–orbit coupling, in the projected form, by second variation, summed by tetrahedra, without the spins' canting", "program": "dft", "known_error": "On 20 ferromagnetic metals in our tests, given their measured structures and orders, it had the measured easy direction for 16 and the anisotropy constant within a factor of two for 10, but another order can reverse its sign. r²SCAN has no unique form for spins that can tilt. On 60 random magnets with small cells, in the DFT code but with smearing, older PAW data and coarser k-meshes, the spin–orbit part in its multicollinear form, which we trust less, differed from the projected form's by a median of 21%, and had the other sign for 6."}, "notes": ["In the calculated order, spins are opposed in half of the Fe–Fe pairs at 2.72 Å and in all at 3.84 Å. The real crystal's pattern can be another.", "The anisotropy is for 0 K, and includes the dipolar energy. We haven't tested the orbital moments against measurements.", "The remaining notes are on the crystal's structure and ground state.", "r²SCAN puts the magnetic metals Cr, Fe and Co too low in energy beside many of their compounds, so one that has been made can seem unstable, most of all where that element is among its competing phases.", "In square sheets of Fe in tetrahedra, r²SCAN gives moments that are too large, and often a gap. Real crystals with such sheets are mostly metals, with smaller moments or, as in FeSe and LiFeAs, no magnetic order.", "r²SCAN can give a metal moments that are too large, or that the real one lacks, and can choose the wrong order."], "caution": "Some of these results are doubtful; see the notes after them.", "values": {"anisotropy_constant_MJ_per_m3": 0.098, "anisotropy_energy_meV_per_magnetic_atom": 0.027, "easy_axis": "[1 −1 0]", "hard_axis": "[110]", "direction_is_clear_of_the_k_point_error": true, "orbital_moments_μB": {"spins along [1 −1 0]": {"Fe": 0.06}, "spins along c": {"Fe": 0.055}}}, "structure": {"cell": {"a": 3.843, "c": 11.767}, "sites": [["Ca", "2a", 0, 0, 0], ["Fe", "4b", 0, 0.5, 0.239], ["As", "2a", 0, 0, 0.3621], ["P", "2a", 0, 0, 0.6343]], "relaxed_in": "r²SCAN", "starting_structure": "a calculated one from the Open Quantum Materials Database"}, "ground_state": {"method": "r²SCAN", "program": "dft", "energy_above_hull_meV_per_atom": 47, "magnetic_order": "antiferromagnetic"}, "notes_on_the_results": {"notes": ["Spin–orbit coupling is added to the collinear state by second variation. In r²SCAN the spin moments within atomic spheres are Fe ±2.56 μB.", "The easiest direction is [1 −1 0]. Spins along c cost 0.0267 meV per magnetic atom more, and along [110], the hardest, 0.1789. The barrier between the first two is K = 0.098 MJ/m³, to within about 0.006 from the k-points and how they are summed. The order has less symmetry than the crystal, and this is for the domain whose spins are reversed by the shortest step along [1 −1 1] and kept by that along [111].", "In meV per magnetic atom, the energy along c less that along [1 −1 0] is made of −0.0109 from spin–orbit coupling in second variation with smearing, −0.0005 from removing the smearing and +0.0381 from the dipolar fields between the atoms (without a sample's shape). Half the change in each element's spin–orbit energy is Ca +0.0019, Fe −0.0764, As +0.0525, P +0.0102. That splits what two elements cause together equally between them, and would add up to the first part if second order were exact.", "Orbital moments are means over a site's atoms, projected on orthogonalised (Löwdin) atomic orbitals, in second variation, and positive where parallel to the atom's spin.", "The elements' parts nearly cancel, so second variation may be far off a self-consistent result.", "The dipolar part is summed over the spin density of the run without spin–orbit coupling. It leaves out each atom's field on itself, taking an atom to be all the points that lie nearest to it. With touching spheres as the atoms, it would be +0.0351 meV per magnetic atom, in place of +0.0381.", "In its projected form, r²SCAN sees the spin density only along the direction that is being tested, so a tilt of the spins away from that direction has no exchange field. Symmetry lets the spins cant when they lie along some of these directions. The projected form leaves out the energy of that canting, which can exceed the whole anisotropy, and reverse its sign.", "The finest k-mesh has 2,048 points. The directions' energies are summed on it by tetrahedra, which have no smearing but converge more slowly with the k-mesh. The density, the spin and orbital moments and the elements' shares have a Gaussian smearing of 0.1 eV. The PAW data and the cutoff, of 561 eV, are the defaults of the DFT code.", "The remaining notes are on the crystal's structure and ground state.", "In its magnetic order, a distortion strains the crystal by up to 1.8%, which is averaged out in the structure that is given."]}, "run_times": {"this_property": ["r²SCAN single point (10 atoms, 256 k-points, spin-polarised): 24 s on 4 vCPUs (Intel Xeon).", "NumPy and SciPy, dipolar sum over the spin density: 3 s on 4 vCPUs (Intel Xeon).", "r²SCAN single point with force-theorem magnetic anisotropy, continued from the converged state, 2 runs (10 atoms, 256 k-points, spin-polarised): 2.0 min and 7.9 min (2,048-point k-mesh for the non-self-consistent bands) on 4 vCPUs (Intel Xeon).", "Together these used 41 vCPU-minutes."]}}